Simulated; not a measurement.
{"formula": "ZrCrMn", "space_group": "Imma", "property": "electric field gradients and quadrupole couplings", "method": {"name": "r²SCAN", "program": "dft", "known_error": "In our tests on 74 crystals, none a known magnet or with a U, 83 quadrupole couplings lay typically 10% from the measured ones, but small ones can be far off, and in four salts with nearly degenerate d orbitals Fe's Mössbauer splittings were mostly 1.6 to 3 times too large."}, "notes": ["The gradients are for atoms at rest. Vzz is the tensor's principal value of largest size. A coupling is the size of eQVzz/h, for the isotope's tabulated quadrupole moment Q (Stone, IAEA, INDC(NDS)-0833, 2021).", "The gradients are those of the magnetic state, whose order, uneven filling of the orbitals or slight distortion can give a site a gradient or an asymmetry that the structure's symmetry forbids. Where it makes a site's atoms differ, the largest is given. An NQR line leaves out the hyperfine field of that order, which would split it.", "The remaining notes are on the crystal's structure and ground state.", "r²SCAN puts the magnetic metals Cr, Fe and Co too low in energy beside many of their compounds, so one that has been made can seem unstable, most of all where that element is among its competing phases.", "r²SCAN can give a metal moments that are too large, or that the real one lacks, and can choose the wrong order.", "r²SCAN's large moments on Cr or Mn made several metals' volumes over 5% too large in our tests."], "caution": "Some of these results are doubtful; see the notes after them.", "structure": {"cell": {"a": 5.367, "b": 5.243, "c": 7.054}, "sites": [["Zr", "4e", 0, 0.25, 0.6254], ["Cr", "4c", 0.25, 0.25, 0.25], ["Mn", "4a", 0, 0, 0]], "relaxed_in": "r²SCAN", "starting_structure": "a calculated one from the Alexandria database"}, "values": {"sites": {"Zr": {"Vzz_1e21_V_per_m2": 0.21, "asymmetry": 0.53, "isotope": "91Zr", "quadrupole_coupling_size_MHz": 0.88, "highest_NQR_line_MHz": 0.252}, "Cr": {"Vzz_1e21_V_per_m2": -1.58, "asymmetry": 0.12, "isotope": "53Cr", "quadrupole_coupling_size_MHz": 5.73, "highest_NQR_line_MHz": 2.87}, "Mn": {"Vzz_1e21_V_per_m2": -1.38, "asymmetry": 0.89, "Vzz_axis": "towards a neighbouring Mn", "isotope": "55Mn", "quadrupole_coupling_size_MHz": 11.0, "highest_NQR_line_MHz": 2.97}}}, "ground_state": {"method": "r²SCAN", "program": "dft", "energy_above_hull_meV_per_atom": 48, "magnetic_order": "ferrimagnetic"}, "notes_on_the_results": {"notes": ["By Löwdin's projections, Mn's d orbitals hold 5.68 electrons, and dxy + dx²−y² − (dxz + dyz)/2 − dz² is −0.06, with z along the axis of Vzz. These counts move charge from anions to cations, so they compare only between sites with like neighbours, and to about 0.03 electron. A positive imbalance makes Vzz more positive, but uneven p orbitals, which aren't counted, often outweigh it.", "At Zr and Cr, a coarser mesh of k-points may change the gradient by up to a quarter, or by 0.04 × 10²¹ V/m² where it is small.", "Where the asymmetry is near 1, Vzz's sign and axis say little."]}, "run_times": {"this_property": ["r²SCAN single point with electric field gradients, 2 runs (6 atoms, spin-polarised): 41 s (2,000 k-points) and 68 s (16×16×16 k-mesh) on 16 vCPUs (AMD EPYC).", "r²SCAN single point (6 atoms, 10×10×10 k-mesh, spin-polarised): 28 s on 16 vCPUs (AMD EPYC).", "Together these used 37 vCPU-minutes."]}}